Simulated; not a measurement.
{"material": "amorphous ZrO₂", "defect": "interstitial H", "method": "These results are calculated by density functional theory, in the hybrid HSE06 unless a key names another functional. The film is modelled by 6 periodic cells, with no surface, which were chosen from 12 for a low energy and a wide gap. First the learned potential PET-MAD-S 1.6 quenched them from the melt at about 70 K/ps, with springs to keep hot anions from pairing. r²SCAN then aged each by keeping whichever of over 100 local disturbances lowered it, and r²SCAN+rVV10 relaxed it to zero stress. Plain r²SCAN then relaxed its atoms once more. Each site is a random hollow of a cell. The film only relaxes about the defect, and isn't melted or annealed with it, so an impurity that was there during growth may be bonded otherwise. The search can move the defect by a bond or more, and to another place at each charge. Our plane-wave PAW DFT code relaxed each charge at fixed volume and spin, first in r²SCAN (500 eV) from distorted starts and from the neighbouring charges' structures, and then in HSE06 (450 eV) from the best of those, at Γ. Spin–orbit coupling and zero-point motion are left out. Charged cells have Kumagai and Oba's correction, and vertical levels that of Gake et al., both in our own code, with the film's dielectric constants from perturbation theory in r²SCAN, at Γ in one to three of its cells.", "known_error": "In our tests, mostly on vacancies, H and main-group guests in oxides and nitrides, a site's thermodynamic level in HSE06 moved by 0.05 eV in VASP at the same structures (root mean square), by 0.2 in a cell four times as large, and by 0.2 with 60% more starts, which moved a mean of six sites by 0.1. Most hardly moved, and a few by 1 eV or more. Those starts moved HSE06's vertical levels by 0.4 eV, and formation energies in both HSE06 and r²SCAN by 0.2, apart from two sites in Si₃N₄. Where we compared them, HSE06's gaps of such cells lay from about 1.5 eV under measured ones (SiO₂ and AlN) to about 1 over (Nb₂O₅), so whether a level near an edge is in a real film's gap isn't settled.", "check_against_measurements": "In HSE06, eleven vertical levels in amorphous oxides were 0.9 eV from measured absorption, photoemission and detrapping energies (root mean square), which misses our bar of 0.6, though an absorption also has the attraction that these leave out. The error in a change was 1.2 eV, against 2.1 for predicting none. HSE06's thermodynamic levels in two silicate glasses failed against redox potentials in melts: under 80% of pairs were in order, and changes were worse than predicting none. A melt compensates each charge and these cells don't, and the errors follow the defect's charge, by about 1 eV for each unit.", "definitions": "A level is the Fermi level at which two relaxed charges are equal in energy, whatever barrier lies between them. A vertical level keeps the atoms of its first charge, and has no attraction between electron and hole. Each method's edges are its own highest filled and lowest empty levels of the same cell with nothing added. They can be tail states, and they and the film's own traps can lie on the miscoordinated atoms that a fast quench leaves. U is the level at which a charge gains an electron less that at which it loses one. It is given only at sites where every carrier is on or beside the defect, so its mean needn't be the difference of the mean levels. A carrier counts as spread if under about half of it lies in a sphere of 15 atoms' volume. So small a cell can't hold a shallow, hydrogen-like state. A state with no unpaired electron is spin-restricted. Each method has its own state of each charge, which is the lowest that it found, except that one with a spread carrier has to be 0.7 eV lower to count, and one with a carrier trapped elsewhere 0.5 eV. Charges that weren't tried can be lower, as the film itself can trap further carriers. A bond is any contact within 0.45 Å of the covalent radii's sum that no third atom bridges at over 80°. Formation energies have the Fermi level at the method's own valence edge, and exchange atoms with H₂ molecules. They leave out what the glass itself gained, where undoing the defect shows a gain. An atom's spin or share is that in its Voronoi cell.", "charges_tried": ["+1", "0", "−1"], "site": "5 of 12", "place_angstrom": [9.33, 8.98, 8.81], "the_host_cells_atoms_by_number_of_bonds_in_r2scan": {"O": {"2": 2, "3": 42, "4": 27, "5": 1}, "Zr": {"5": 1, "6": 13, "7": 16, "8": 6}}, "structure_before_relaxing_made_from_the_r2scan_host": {"lattice_angstrom": [[11.204, 0.225, 0.148], [0.222, 10.818, -0.21], [0.147, -0.21, 11.094]], "positions_angstrom": {"O1": [10.89, 10.2, 6.5], "O2": [0.36, 4.47, 8.98], "O3": [2.7, 1.7, 4.26], "O4": [1.97, 10.28, 7.81], "O5": [10.08, 2.82, 10.54], "O6": [5.48, 2.83, 4.78], "O7": [5.04, 0.45, 3.21], "O8": [6.17, 8.89, 4.09], "O9": [1.92, 9.09, 10.5], "O10": [4.14, 3.15, 9.76], "O11": [0.84, 1.11, 2.37], "O12": [7.77, 1.85, 2.73], "O13": [2.63, 1.55, 0.39], "O14": [1.19, 3.8, 0.32], "O15": [4.67, 7.08, 9.78], "O16": [3.24, 2.9, 6.46], "O17": [1.28, 7.68, 4.29], "O18": [2.52, 5.21, 7.84], "O19": [7.47, 0.06, 6.06], "O20": [2.7, 5.44, 1.47], "O21": [10.28, 1.81, 4.56], "O22": [6.87, 7.38, 0.7], "O23": [0.3, 4.13, 6.04], "O24": [10.19, 2.56, 7.76], "O25": [10.8, 9.93, 1.43], "O26": [4.38, 7.54, 1.71], "O27": [7.12, 6.85, 3.22], "O28": [11.03, 7.25, 10.78], "O29": [4.79, 0.23, 5.97], "O30": [9.69, 4.94, 4.52], "O31": [9.7, 10.87, 9.05], "O32": [9.7, 5.46, 0.85], "O33": [10.07, 2.91, 2.05], "O34": [9.14, 7.84, 1.9], "O35": [2.51, 10.11, 5.38], "O36": [2.15, 5.13, 4.26], "O37": [9.0, 8.88, 10.55], "O38": [9.23, 0.97, 0.76], "O39": [6.36, 2.26, 7.9], "O40": [8.51, 8.19, 6.68], "O41": [6.8, 10.05, 9.03], "O42": [8.43, 10.26, 3.4], "O43": [9.81, 7.74, 4.38], "O44": [4.18, 0.34, 8.48], "O45": [7.2, 5.64, 5.64], "O46": [0.42, 6.78, 6.59], "O47": [3.89, 7.79, 4.62], "O48": [4.35, 9.53, 10.66], "O49": [1.83, 1.82, 8.64], "O50": [10.95, 10.18, 3.94], "O51": [1.6, 7.66, 1.62], "O52": [2.91, 10.03, 2.82], "O53": [8.48, 4.42, 7.31], "O54": [7.82, 2.66, 5.45], "O55": [4.72, 5.53, 3.45], "O56": [4.66, 5.13, 5.95], "O57": [5.74, 7.42, 6.9], "O58": [7.32, 7.23, 9.29], "O59": [0.99, 1.46, 6.32], "O60": [2.79, 7.69, 7.61], "O61": [0.53, 0.34, 10.2], "O62": [7.14, 1.96, 10.75], "O63": [0.31, 8.46, 8.47], "O64": [6.81, 9.99, 0.74], "O65": [9.6, 6.25, 8.82], "O66": [7.54, 4.67, 2.09], "O67": [2.15, 6.25, 10.26], "O68": [5.98, 4.94, 8.21], "O69": [3.77, 3.03, 2.38], "O70": [11.19, 6.23, 2.79], "O71": [7.97, 4.44, 10.28], "O72": [5.27, 4.54, 0.44], "Zr73": [6.42, 3.89, 6.37], "Zr74": [3.07, 7.94, 0.08], "Zr75": [6.74, 1.24, 4.27], "Zr76": [5.82, 5.89, 1.76], "Zr77": [6.13, 8.51, 10.31], "Zr78": [9.62, 4.12, 9.04], "Zr79": [8.42, 3.24, 0.89], "Zr80": [3.2, 1.03, 2.34], "Zr81": [0.26, 2.06, 0.53], "Zr82": [7.96, 0.06, 10.62], "Zr83": [11.11, 0.8, 8.26], "Zr84": [11.08, 8.49, 2.81], "Zr85": [0.84, 6.49, 8.65], "Zr86": [8.92, 6.85, 10.73], "Zr87": [10.99, 9.47, 10.43], "Zr88": [6.07, 3.49, 9.68], "Zr89": [9.68, 0.8, 2.75], "Zr90": [4.27, 6.28, 7.85], "Zr91": [3.67, 3.69, 4.51], "Zr92": [6.09, 0.3, 7.6], "Zr93": [0.67, 5.75, 0.69], "Zr94": [7.34, 8.83, 2.36], "Zr95": [0.93, 0.61, 4.47], "Zr96": [1.55, 3.49, 7.53], "Zr97": [9.26, 9.5, 5.44], "Zr98": [7.84, 6.55, 7.5], "Zr99": [3.29, 3.73, 0.51], "Zr100": [2.96, 0.88, 6.88], "Zr101": [2.69, -0.08, 9.9], "Zr102": [9.7, 3.31, 5.79], "Zr103": [1.42, 8.63, 6.53], "Zr104": [9.01, 5.92, 2.86], "Zr105": [5.75, 6.85, 4.9], "Zr106": [2.85, 6.77, 3.14], "Zr107": [4.32, 9.78, 4.24], "Zr108": [0.25, 5.83, 4.84], "H109": [9.33, 8.98, 8.81]}}, "gap_in_hse06_ev": 5.26, "gap_in_r2scan_ev": 4.09, "levels": [{"charges": "+1/0", "above_valence_edge_in_hse06_ev": 4.69, "below_conduction_edge_in_hse06_ev": 0.57, "above_valence_edge_in_r2scan_ev": 3.82, "notes_on_hse06": ["Here a carrier lies mainly on the film's atoms beyond the defect's first neighbours at charge 0, in a trap that the film has anyway or that the defect made."]}, {"charges": "0/−1", "above_valence_edge_in_hse06_ev": 2.8, "below_conduction_edge_in_hse06_ev": 2.46, "above_valence_edge_in_r2scan_ev": 2.02, "notes_on_hse06": ["Here a carrier lies mainly on the film's atoms beyond the defect's first neighbours at charge 0, in a trap that the film has anyway or that the defect made."]}, {"charges": "+1/−1", "above_valence_edge_in_hse06_ev": 3.74, "below_conduction_edge_in_hse06_ev": 1.51, "above_valence_edge_in_r2scan_ev": 2.92}], "vertical_levels": [{"from_charge": "−1", "to_charge": "0", "above_valence_edge_in_hse06_ev": 0.18, "below_conduction_edge_in_hse06_ev": 5.08}], "states_in_hse06": [{"charge": "+1", "unpaired_electrons": 0, "carriers": "on or beside the defect", "lowest_of_the_charges_tried_at_fermi_levels": "below 3.74 eV", "formation_energy_in_hse06_ev": -3.58, "formation_energy_in_r2scan_ev": -2.76, "correction_included_in_hse06_ev": 0.1, "bonds_of_the_added_H": "O at 0.97 Å", "unpaired_electrons_tried_in_either_method": [0], "starts": {"HSE06": 1, "r²SCAN": 24}, "largest_force_ev_per_angstrom": 0.009, "relaxed_positions_of_atoms_that_moved_over_0.15_angstrom": {"O31": [9.61, 10.78, 8.95], "Zr82": [7.83, 0.04, 10.81], "H109": [9.35, 10.03, 8.4]}}, {"charge": "0", "unpaired_electrons": 1, "carriers": "some trapped elsewhere in the film", "formation_energy_in_hse06_ev": 1.11, "formation_energy_in_r2scan_ev": 1.05, "bonds_of_the_added_H": "O at 0.97 Å", "atoms_with_most_spin": [{"atom": "Zr82", "spin": 0.25, "from_the_added_atom_angstrom": 2.7, "bonds": "O at 2.01, O at 2.08, O at 2.08, O at 2.15, O at 2.18, O at 2.36 Å"}, {"atom": "Zr89", "spin": 0.18, "from_the_added_atom_angstrom": 5.3, "bonds": "O at 2.09, O at 2.14, O at 2.19, O at 2.21, O at 2.23, O at 2.27, O at 2.29, O at 2.54 Å"}, {"atom": "Zr94", "spin": 0.16, "from_the_added_atom_angstrom": 5.5, "bonds": "O at 2.05, O at 2.09, O at 2.10, O at 2.11, O at 2.20, O at 2.29 Å"}], "unpaired_electrons_tried_in_either_method": [1], "starts": {"HSE06": 2, "r²SCAN": 25}, "largest_force_ev_per_angstrom": 0.023, "relaxed_positions_of_atoms_that_moved_over_0.15_angstrom": {"O38": [9.42, 0.94, 0.63], "O42": [8.4, 10.26, 3.57], "O60": [2.92, 7.76, 7.47], "O64": [6.59, 9.91, 0.79], "Zr82": [7.85, 0.02, 10.98], "H109": [9.31, 10.04, 8.45]}}, {"charge": "−1", "unpaired_electrons": 0, "lowest_of_the_charges_tried_at_fermi_levels": "above 3.74 eV", "formation_energy_in_hse06_ev": 3.91, "formation_energy_in_r2scan_ev": 3.07, "correction_included_in_hse06_ev": 0.07, "bonds_of_the_added_H": "Zr at 1.95, Zr at 1.96 Å", "unpaired_electrons_tried_in_either_method": [0], "starts": {"HSE06": 1, "r²SCAN": 16}, "largest_force_ev_per_angstrom": 0.036, "relaxed_positions_of_atoms_that_moved_over_0.15_angstrom": {"O10": [4.08, 3.31, 9.75], "O31": [9.92, 10.74, 9.12], "O38": [9.02, 0.93, 0.78], "O39": [6.13, 2.35, 7.85], "O41": [6.69, 9.87, 9.04], "O60": [3.0, 7.78, 7.4], "Zr79": [8.33, 3.11, 0.86], "Zr82": [7.96, 0.04, 10.39], "Zr85": [0.69, 6.41, 8.64], "H109": [7.98, 11.7, 8.43]}}]}